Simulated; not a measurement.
{"formula": "YNi4Au8", "space_group": "I4/mmm", "property": "magnetic moments under pressure", "method": {"name": "r²SCAN, from cells of slightly less and more volume with the shape and atoms relaxed, at 0 K", "program": "dft", "known_error": "In our tests of r²SCAN on three strongly magnetic metals, the net moment's fall with pressure was within 12% of the measured one in two of them, but three times too small in YFe₂, and in 29 crystals whose d ln m/d ln V was 1 or more, another meta-GGA found no magnetic order in half, and typically differed by a factor of two in the rest."}, "notes": ["The values leave out spin–orbit coupling."], "caution": "Some of these results are doubtful; see the notes after them.", "structure": {"cell": {"a": 8.967, "c": 5.243}, "sites": [["Y", "2a", 0, 0, 0], ["Ni", "8f", 0.25, 0.25, 0.25], ["Au", "8i", 0.3312, 0, 0], ["Au", "8j", 0.28, 0.5, 0]], "relaxed_in": "r²SCAN", "starting_structure": "a calculated one from the Alexandria database"}, "values": {"log_moment_slope_with_log_volume": null, "hydrostatic_bulk_modulus_GPa": 139}, "ground_state": {"method": "r²SCAN", "program": "dft", "energy_above_hull_meV_per_atom": 41, "magnetic_order": "antiferromagnetic", "kind_of_order_is_decided_in_this_method": false}, "notes_on_the_results": {"notes": ["With 2% less and more volume (steps of 0.02 in ln V), and the shape and atoms relaxed, in the same magnetic order, the pressure changes by +2.96 and −2.61 GPa, which is a bulk modulus of 139 GPa. Each 1% of volume changes a by 0.29% and c by 0.43%.", "The integral of the spin density's size, which is 0.07 μB per atom, changes by −55.00% when squeezed and by +32.24% when stretched. Those make no single slope, as where the spin state changes. The squeezed side alone gives a d ln m/d ln V of 27.50 and the stretched side 16.12, and neither counts as a result.", "The remaining notes are on the crystal's structure and ground state.", "The magnetic order is undecided, since the lowest states are too close to rank with confidence. Only some starts reach its moments, and DFT often gives such a metal moments that the real one lacks, so this one's may not be real."]}, "run_times": {"this_property": ["r²SCAN relaxation in a fixed cell, 8 runs (26 atoms, 243 k-points, spin-polarised): from 4.5 min to 8.3 min (both of those: 3 steps) on 16 vCPUs (Intel Xeon), summing to 43 min."]}}